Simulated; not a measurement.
{"material": "SrHfO₃/LaLuO₃ on LaLuO₃(001)", "family": "junctions of perovskite oxides", "design": {"substrate": "LaLuO3", "face": "001", "first": "SrHfO3", "second": "LaLuO3"}, "junction": "SrHfO₃/LaLuO₃ on LaLuO₃(001)", "structure": "perovskite", "substrate": "LaLuO₃", "face": "(001)", "method": {"program": "dft", "version": "0.2.0 for most permittivities and relaxations of superlattices", "settings": "PAW at 520 eV. Each layer is relaxed in r²SCAN as a strained bulk crystal. Its band edges are those of a dielectric-dependent hybrid, which is PBE0 with its share of exact exchange set once to the inverse of the layer's electronic permittivity in r²SCAN. r²SCAN adds the shifts from a finer k-mesh and from spin–orbit coupling. The potentials at the atoms of an r²SCAN superlattice line up the two layers, whose middles are held while the interfaces relax, and the barriers are the mean of its two interfaces'."}, "check_against_measurements": {"summary": "The barrier for holes was compared with five measured junctions (Schafranek et al., 2011; Treske et al., 2015; Baniecki et al., 2017; Kim et al., 2019; Hoffmann et al., 2026), which are too few for a verdict. Two of the five are photoemission values that their authors think 0.3 and 0.4 eV too small, and two more junctions were left out since laboratories disagree. Its mean error was 0.58 eV in a value, more than the measured values' mean size of 0.34 eV, and 0.43 eV in a change between two junctions, which beats predicting no change (0.73 eV) only through one of the five. Two barriers calculated as 1.1 eV were measured as 0.16 and 0.30 eV, and one calculated as −0.54 eV as 0.15 eV. HSE06, which hadn't been chosen beforehand, did better on the same five, with 0.37 eV in a value and 0.16 eV in a change. The barrier for electrons did worse than predicting no change, with a mean error of 1.2 eV on six junctions, whose values were derived from valence offsets and gaps, or from tunnelling fits that their authors call underestimates (Kim et al., 2017 and 2019; Cho et al., 2021). Alloys and the gaps are unchecked.", "properties": {"barrier for holes": {"bar": "missed, with too few cases, an error in a change of 0.43 eV, against a bar of 0.35 and 0.73 for predicting no change, and an error in a value of 0.58 eV, against a bar of 0.17", "least_change_taken_as_resolved": "0.75 eV"}}, "failed": {"barrier for electrons": "an error in a change of 0.83 eV, against a bar of 0.13 and 0.27 for predicting no change"}}, "warnings": "An alloy is one small ordered cell, the interfaces are undoped, and the atoms don't vibrate. Whether a layer could be grown, or would relax its strain, separate or take another structure, is untested. Each bulk layer keeps a centre of inversion, so a ferroelectric is calculated unpolarised. The superlattice's free planes can polarise. In five junctions with a titanate, barring their moves in the plane changed the r²SCAN line-up by up to 0.05 eV. Relaxed in the DFT code's r²SCAN, eleven alloys' lattice constants lay from 0.1% below to 0.8% above the interpolated ones, so an alloy's strains can be out by that much. Two B cations in equal amounts are in rock-salt order, whose gap may be far from a random alloy's. The layers share an AO plane at one interface and a BO₂ plane at the other, and the barriers are the mean of the two. Those planes leave no charge even where the cations' valences differ, so any electron gas is left out.", "definitions": "The barrier for electrons is the second layer's conduction edge less the first's, and that for holes is the first's valence edge less the second's. Of the four methods, the last is the result, and the only one that the check against measurements speaks of. The substrate only sets the lattice in the plane. Strain is positive under tension, against a lattice that in an alloy is interpolated linearly between calculated ones.", "barriers_from_the_first_layer_into_the_second_eV": {"r²SCAN": {"electrons": 0.696, "holes": -0.697}, "HSE06": {"electrons": 1.053, "holes": -0.446}, "dielectric-dependent hybrid": {"electrons": 0.985, "holes": -0.562}, "that hybrid with spin–orbit coupling": {"electrons": 1.038, "holes": -0.735}}, "calculated_alignment": "staggered (type II)", "layers": [{"material": "SrHfO₃", "is_an_ordered_model_of_an_alloy": false, "strains_along_the_cell_vectors_in_the_plane_percent": [2.34, 2.34], "principal_strains_in_the_plane_percent": [2.34, 2.34], "strain_along_the_growth_percent": -1.38, "mean_bonds_A": {"Hf–O": 2.102}, "mean_B_O_B_angles_degrees": {"in the plane": 160.9, "across the plane": 155.1}, "electronic_permittivity_r2scan": 4.08, "share_of_exact_exchange": 0.245, "orbitals_of_the_edges_r2scan": {"valence": {"O 2p": 0.981, "Hf 5p": 0.009, "Hf 4f": 0.008}, "conduction": {"O 2p": 0.019, "Hf 5d": 0.961, "Sr 5s": 0.014}}, "gap_eV": {"r²SCAN": 4.589, "HSE06": 5.634, "dielectric-dependent hybrid": 6.345, "that hybrid with spin–orbit coupling": 6.259}, "structure_before_relaxing_A": {"symbols": ["O", "O", "O", "O", "O", "O", "O", "O", "O", "O", "O", "O", "Hf", "Hf", "Hf", "Hf", "Sr", "Sr", "Sr", "Sr"], "cell": [[5.915, 0.0, 0.0], [0.0, 5.915, 0.0], [0.0, 0.0, 8.061549]], "positions": [[1.330875, 1.626625, -0.201543], [4.288375, 1.330875, 0.201543], [1.626625, 4.584125, -0.201543], [4.584125, 4.288375, 0.201543], [0.295744, 0.0, 2.015387], [2.661756, 2.9575, 2.015387], [1.330875, 1.626625, 4.232317], [4.288375, 1.330875, 3.829232], [1.626625, 4.584125, 4.232317], [4.584125, 4.288375, 3.829232], [-0.295744, 0.0, 6.046162], [3.253244, 2.9575, 6.046162], [0.0, 0.0, 0.0], [2.9575, 2.9575, 0.0], [0.0, 0.0, 4.030774], [2.9575, 2.9575, 4.030774], [2.9575, 0.0, 2.015387], [0.0, 2.9575, 2.015387], [2.9575, 0.0, 6.046162], [0.0, 2.9575, 6.046162]]}, "structure_after_relaxing_A": {"symbols": ["O", "O", "O", "O", "O", "O", "O", "O", "O", "O", "O", "O", "Hf", "Hf", "Hf", "Hf", "Sr", "Sr", "Sr", "Sr"], "cell": [[5.915, 0.0, 0.0], [0.0, 5.915, 0.0], [0.0, 0.0, 8.061371]], "positions": [[1.353933, 1.605351, 7.756971], [4.311433, 1.352149, 0.3044], [1.603567, 4.562851, 7.756971], [4.561067, 4.309649, 0.3044], [0.437558, 0.081783, 2.015343], [2.519942, 3.039283, 2.015343], [1.353933, 1.605351, 4.335086], [4.311433, 1.352149, 3.726285], [1.603567, 4.562851, 4.335086], [4.561067, 4.309649, 3.726285], [5.477442, -0.081783, 6.046029], [3.395058, 2.875717, 6.046029], [-0.0, -0.0, -0.0], [2.9575, 2.9575, -0.0], [0.0, -0.0, 4.030686], [2.9575, 2.9575, 4.030686], [2.990138, -0.127974, 2.015343], [-0.032638, 2.829526, 2.015343], [2.924862, 0.127974, 6.046029], [0.032638, 3.085474, 6.046029]]}}, {"material": "LaLuO₃", "is_an_ordered_model_of_an_alloy": false, "strains_along_the_cell_vectors_in_the_plane_percent": [0.0, 0.0], "principal_strains_in_the_plane_percent": [0.0, 0.0], "strain_along_the_growth_percent": 0.03, "mean_bonds_A": {"Lu–O": 2.211}, "warning": "The spin–orbit shift of a valence edge with Lu 4f in it is r²SCAN's, and is too large. In LaLuO₃ the DFT code gives 0.21 eV in r²SCAN, and 0.04 eV in the hybrid itself.", "mean_B_O_B_angles_degrees": {"in the plane": 143.3, "across the plane": 139.9}, "electronic_permittivity_r2scan": 4.36, "share_of_exact_exchange": 0.229, "orbitals_of_the_edges_r2scan": {"valence": {"O 2p": 0.685, "Lu 5p": 0.006, "Lu 4f": 0.269, "La 5p": 0.005, "La 5d": 0.026, "La 4f": 0.008}, "conduction": {"O 2p": 0.017, "Lu 5d": 0.306, "La 5d": 0.125, "La 4f": 0.551}}, "gap_eV": {"r²SCAN": 4.587, "HSE06": 6.241, "dielectric-dependent hybrid": 6.767, "that hybrid with spin–orbit coupling": 6.562}, "structure_before_relaxing_A": {"symbols": ["O", "O", "O", "O", "O", "O", "O", "O", "O", "O", "O", "O", "Lu", "Lu", "Lu", "Lu", "La", "La", "La", "La"], "cell": [[5.915, 0.0, 0.0], [0.0, 5.915, 0.0], [0.0, 0.0, 8.365]], "positions": [[1.330875, 1.626625, -0.209127], [4.288375, 1.330875, 0.209127], [1.626625, 4.584125, -0.209127], [4.584125, 4.288375, 0.209127], [0.295747, 0.0, 2.09125], [2.661753, 2.9575, 2.09125], [1.330875, 1.626625, 4.391627], [4.288375, 1.330875, 3.973373], [1.626625, 4.584125, 4.391627], [4.584125, 4.288375, 3.973373], [-0.295747, 0.0, 6.27375], [3.253247, 2.9575, 6.27375], [0.0, 0.0, 0.0], [2.9575, 2.9575, 0.0], [0.0, 0.0, 4.1825], [2.9575, 2.9575, 4.1825], [2.9575, 0.0, 2.09125], [0.0, 2.9575, 2.09125], [2.9575, 0.0, 6.27375], [0.0, 2.9575, 6.27375]]}, "structure_after_relaxing_A": {"symbols": ["O", "O", "O", "O", "O", "O", "O", "O", "O", "O", "O", "O", "Lu", "Lu", "Lu", "Lu", "La", "La", "La", "La"], "cell": [[5.915, 0.0, 0.0], [0.0, 5.915, 0.0], [0.0, 0.0, 8.367468]], "positions": [[1.164442, 1.797795, 7.836551], [4.121942, 1.159705, 0.530917], [1.793058, 4.755295, 7.836551], [4.750558, 4.117205, 0.530917], [0.707586, 0.289029, 2.091867], [2.249914, 3.246529, 2.091867], [1.164442, 1.797795, 4.714651], [4.121942, 1.159705, 3.652817], [1.793058, 4.755295, 4.714651], [4.750558, 4.117205, 3.652817], [5.207414, -0.289029, 6.275601], [3.665086, 2.668471, 6.275601], [0.0, 0.0, -0.0], [2.9575, 2.9575, -0.0], [0.0, 0.0, 4.183734], [2.9575, 2.9575, 4.183734], [3.028921, -0.263099, 2.091867], [-0.071421, 2.694401, 2.091867], [2.886079, 0.263099, 6.275601], [0.071421, 3.220599, 6.275601]]}}], "superlattice": {"thicknesses_A": {"LaLuO₃": 23.0, "SrHfO₃": 26.2}, "atoms_held": [1, 3, 6, 8, 11, 14, 17, 20, 23, 26, 29, 31, 34, 36, 39, 42, 45, 48, 51, 53, 56, 59, 63, 66, 70, 73, 76, 79, 82, 85, 89, 92, 95, 98, 102, 105, 108, 111, 115, 118], "structure_before_relaxing_A": {"symbols": ["O", "O", "O", "O", "O", "O", "O", "O", "O", "O", "O", "O", "O", "O", "O", "O", "O", "O", "O", "O", "O", "O", "O", "O", "O", "O", "O", "O", "O", "O", "O", "O", "O", "Lu", "Lu", "Lu", "Lu", "Lu", "Lu", "Lu", "Lu", "Lu", "Lu", "Lu", "La", "La", "La", "La", "La", "La", "La", "La", "La", "La", "La", "O", "O", "O", "O", "O", "O", "O", "O", "O", "O", "O", "O", "O", "O", "O", "O", "O", "O", "O", "O", "O", "O", "O", "O", "O", "O", "O", "O", "O", "O", "O", "O", "O", "O", "O", "O", "O", "O", "O", "Hf", "Hf", "Hf", "Hf", "Hf", "Hf", "Hf", "Hf", "Hf", "Hf", "Hf", "Hf", "Hf", "Sr", "Sr", "Sr", "Sr", "Sr", "Sr", "Sr", "Sr", "Sr", "Sr", "Sr", "Sr", "Sr"], "cell": [[5.915, 0.0, 0.0], [0.0, 5.915, 0.0], [0.0, 0.0, 49.209993]], "positions": [[1.164442, 1.797795, 48.679076], [1.164442, 1.797795, 7.836551], [1.164442, 1.797795, 16.204019], [4.121942, 1.159705, 8.898385], [4.121942, 1.159705, 17.265853], [1.793058, 4.755295, 48.679076], [1.793058, 4.755295, 7.836551], [1.793058, 4.755295, 16.204019], [4.750558, 4.117205, 8.898385], [4.750558, 4.117205, 17.265853], [0.707586, 0.289029, 2.091867], [0.707586, 0.289029, 10.459335], [0.707586, 0.289029, 18.826803], [2.249914, 3.246529, 2.091867], [2.249914, 3.246529, 10.459335], [2.249914, 3.246529, 18.826803], [1.164442, 1.797795, 4.714651], [1.164442, 1.797795, 13.082119], [1.164442, 1.797795, 21.449587], [4.121942, 1.159705, 3.652817], [4.121942, 1.159705, 12.020285], [4.121942, 1.159705, 20.387753], [1.793058, 4.755295, 4.714651], [1.793058, 4.755295, 13.082119], [1.793058, 4.755295, 21.449587], [4.750558, 4.117205, 3.652817], [4.750558, 4.117205, 12.020285], [4.750558, 4.117205, 20.387753], [5.207414, 5.625971, 6.275601], [5.207414, 5.625971, 14.643069], [3.665086, 2.668471, 6.275601], [3.665086, 2.668471, 14.643069], [3.665086, 2.668471, 23.010537], [0.0, -0.0, 0.0], [0.0, -0.0, 8.367468], [0.0, -0.0, 16.734936], [2.9575, 2.9575, 8.367468], [2.9575, 2.9575, 16.734936], [0.0, -0.0, 4.183734], [0.0, -0.0, 12.551202], [0.0, -0.0, 20.91867], [2.9575, 2.9575, 4.183734], [2.9575, 2.9575, 12.551202], [2.9575, 2.9575, 20.91867], [3.028921, 5.651901, 2.091867], [3.028921, 5.651901, 10.459335], [3.028921, 5.651901, 18.826803], [5.843579, 2.694401, 2.091867], [5.843579, 2.694401, 10.459335], [5.843579, 2.694401, 18.826803], [2.886079, 0.263099, 6.275601], [2.886079, 0.263099, 14.643069], [0.071421, 3.220599, 6.275601], [0.071421, 3.220599, 14.643069], [0.071421, 3.220599, 23.010537], [1.353933, 1.605351, 24.72148], [1.353933, 1.605351, 32.782851], [1.353933, 1.605351, 40.844222], [4.311433, 1.352149, 25.33028], [4.311433, 1.352149, 33.39165], [4.311433, 1.352149, 41.453022], [4.311433, 1.352149, 0.3044], [1.603567, 4.562851, 24.72148], [1.603567, 4.562851, 32.782851], [1.603567, 4.562851, 40.844222], [4.561067, 4.309649, 25.33028], [4.561067, 4.309649, 33.39165], [4.561067, 4.309649, 41.453022], [4.561067, 4.309649, 0.3044], [0.437558, 0.081783, 27.041223], [0.437558, 0.081783, 35.102594], [0.437558, 0.081783, 43.163965], [2.519942, 3.039283, 27.041223], [2.519942, 3.039283, 35.102594], [2.519942, 3.039283, 43.163965], [1.353933, 1.605351, 29.360966], [1.353933, 1.605351, 37.422336], [1.353933, 1.605351, 45.483708], [4.311433, 1.352149, 28.752165], [4.311433, 1.352149, 36.813536], [4.311433, 1.352149, 44.874906], [1.603567, 4.562851, 29.360966], [1.603567, 4.562851, 37.422336], [1.603567, 4.562851, 45.483708], [4.561067, 4.309649, 28.752165], [4.561067, 4.309649, 36.813536], [4.561067, 4.309649, 44.874906], [5.477442, 5.833217, 23.010538], [5.477442, 5.833217, 31.071909], [5.477442, 5.833217, 39.13328], [5.477442, 5.833217, 47.19465], [3.395058, 2.875717, 31.071909], [3.395058, 2.875717, 39.13328], [3.395058, 2.875717, 47.19465], [0.0, -0.0, 25.02588], [0.0, -0.0, 33.087251], [0.0, -0.0, 41.148622], [2.9575, 2.9575, 25.02588], [2.9575, 2.9575, 33.087251], [2.9575, 2.9575, 41.148622], [2.9575, 2.9575, -0.0], [0.0, -0.0, 29.056566], [0.0, -0.0, 37.117936], [0.0, -0.0, 45.179308], [2.9575, 2.9575, 29.056566], [2.9575, 2.9575, 37.117936], [2.9575, 2.9575, 45.179308], [2.990138, 5.787026, 27.041223], [2.990138, 5.787026, 35.102594], [2.990138, 5.787026, 43.163965], [5.882362, 2.829526, 27.041223], [5.882362, 2.829526, 35.102594], [5.882362, 2.829526, 43.163965], [2.924862, 0.127974, 23.010538], [2.924862, 0.127974, 31.071909], [2.924862, 0.127974, 39.13328], [2.924862, 0.127974, 47.19465], [0.032638, 3.085474, 31.071909], [0.032638, 3.085474, 39.13328], [0.032638, 3.085474, 47.19465]]}, "structure_after_relaxing_A": {"symbols": ["O", "O", "O", "O", "O", "O", "O", "O", "O", "O", "O", "O", "O", "O", "O", "O", "O", "O", "O", "O", "O", "O", "O", "O", "O", "O", "O", "O", "O", "O", "O", "O", "O", "Lu", "Lu", "Lu", "Lu", "Lu", "Lu", "Lu", "Lu", "Lu", "Lu", "Lu", "La", "La", "La", "La", "La", "La", "La", "La", "La", "La", "La", "O", "O", "O", "O", "O", "O", "O", "O", "O", "O", "O", "O", "O", "O", "O", "O", "O", "O", "O", "O", "O", "O", "O", "O", "O", "O", "O", "O", "O", "O", "O", "O", "O", "O", "O", "O", "O", "O", "O", "Hf", "Hf", "Hf", "Hf", "Hf", "Hf", "Hf", "Hf", "Hf", "Hf", "Hf", "Hf", "Hf", "Sr", "Sr", "Sr", "Sr", "Sr", "Sr", "Sr", "Sr", "Sr", "Sr", "Sr", "Sr", "Sr"], "cell": [[5.915, 0.0, 0.0], [0.0, 5.915, 0.0], [0.0, 0.0, 49.209993]], "positions": [[1.215429, 1.868447, 48.944005], [1.164442, 1.797795, 7.836551], [1.170911, 1.790902, 16.190293], [4.121942, 1.159705, 8.898385], [4.122726, 1.163238, 17.272832], [1.86336, 4.747784, 48.953779], [1.793058, 4.755295, 7.836551], [1.785604, 4.750402, 16.1959], [4.750558, 4.117205, 8.898385], [4.742229, 4.12731, 17.292297], [0.683095, 0.286704, 2.131676], [0.707586, 0.289029, 10.459335], [0.706635, 0.297189, 18.823413], [2.315804, 3.205153, 2.069998], [2.249914, 3.246529, 10.459335], [2.24553, 3.24396, 18.817528], [1.173132, 1.806757, 4.717995], [1.164442, 1.797795, 13.082119], [1.077917, 1.852703, 21.386921], [4.131147, 1.176919, 3.638481], [4.121942, 1.159705, 12.020285], [4.097674, 1.156233, 20.403495], [1.800962, 4.764462, 4.696075], [1.793058, 4.755295, 13.082119], [1.702551, 4.68465, 21.423354], [4.758417, 4.12358, 3.647702], [4.750558, 4.117205, 12.020285], [4.724669, 4.117697, 20.452822], [5.201404, 5.626877, 6.282235], [5.207414, 5.625971, 14.643069], [3.669735, 2.670053, 6.275135], [3.665086, 2.668471, 14.643069], [3.563086, 2.807674, 23.044138], [0.040572, 0.004757, 0.033649], [0.0, 0.0, 8.367468], [-0.001194, 0.004575, 16.736478], [2.9575, 2.9575, 8.367468], [2.955286, 2.957784, 16.736653], [-0.010097, 0.008801, 4.195676], [0.0, 0.0, 12.551202], [0.009905, 0.004543, 20.904656], [2.974262, 2.966409, 4.190567], [2.9575, 2.9575, 12.551202], [2.91256, 2.946529, 20.908761], [3.007313, 5.681738, 2.071161], [3.028921, 5.651901, 10.459335], [3.028796, 5.65204, 18.834735], [5.840345, 2.702191, 2.071372], [5.843579, 2.694401, 10.459335], [5.833388, 2.702855, 18.859796], [2.880253, 0.266677, 6.277485], [2.886079, 0.263099, 14.643069], [0.077017, 3.22239, 6.276989], [0.071421, 3.220599, 14.643069], [0.062242, 3.231846, 22.938512], [1.289505, 1.666627, 24.647312], [1.353933, 1.605351, 32.782851], [1.354279, 1.60628, 40.841449], [4.280943, 1.328402, 25.380406], [4.311433, 1.352149, 33.39165], [4.310352, 1.353075, 41.451365], [4.147854, 1.316047, 0.523552], [1.593584, 4.557152, 24.675841], [1.603567, 4.562851, 32.782851], [1.602711, 4.561216, 40.845845], [4.570078, 4.290061, 25.37372], [4.561067, 4.309649, 33.39165], [4.559292, 4.310857, 41.451865], [4.628928, 4.174385, 0.531455], [0.455963, 0.085415, 27.030834], [0.437558, 0.081783, 35.102594], [0.437151, 0.087322, 43.161898], [2.515394, 3.028253, 27.031854], [2.519942, 3.039283, 35.102594], [2.523212, 3.03371, 43.172205], [1.362044, 1.600839, 29.360343], [1.353933, 1.605351, 37.422336], [1.346573, 1.625924, 45.491688], [4.321303, 1.356188, 28.752914], [4.311433, 1.352149, 36.813536], [4.306992, 1.358555, 44.879458], [1.605391, 4.559118, 29.351756], [1.603567, 4.562851, 37.422336], [1.622779, 4.581273, 45.481981], [4.559443, 4.31523, 28.747173], [4.561067, 4.309649, 36.813536], [4.566221, 4.303281, 44.861748], [5.379872, 5.700016, 23.050758], [5.484229, 5.831661, 31.067067], [5.477442, 5.833217, 39.13328], [5.439284, 5.774292, 47.164173], [3.394364, 2.87918, 31.068331], [3.395058, 2.875717, 39.13328], [3.41082, 2.850936, 47.231841], [-0.035095, 0.034844, 25.014055], [0.0, 0.0, 33.087251], [-0.000254, -8.7e-05, 41.152824], [2.982792, 2.973718, 25.012762], [2.9575, 2.9575, 33.087251], [2.956951, 2.956931, 41.15188], [2.90611, 2.978391, 0.034306], [0.004915, -0.000205, 29.050176], [0.0, 0.0, 37.117936], [-0.002043, 0.016017, 45.190994], [2.959502, 2.952848, 29.051595], [2.9575, 2.9575, 37.117936], [2.962222, 2.974589, 45.187643], [2.99114, 5.778378, 27.066929], [2.990138, 5.787026, 35.102594], [2.989257, 5.790577, 43.166591], [5.889554, 2.837319, 27.051578], [5.882362, 2.829526, 35.102594], [5.884271, 2.830702, 43.162602], [2.90264, 0.200213, 22.978831], [2.927557, 0.123946, 31.07513], [2.924862, 0.127974, 39.13328], [2.948136, 0.179799, 47.158552], [0.034417, 3.084621, 31.073104], [0.032638, 3.085474, 39.13328], [0.018172, 3.143783, 47.152541]]}}, "run_times": ["r²SCAN relaxation of a strained layer in the DFT code, 4 runs (20 atoms): 59 to 96 s each on 16 vCPUs (AMD EPYC, Intel Xeon).", "r²SCAN bands and permittivity of a strained layer in the DFT code, 2 runs (20 atoms): 70 to 189 s each on 16 vCPUs (AMD EPYC).", "r²SCAN, HSE06, dielectric-dependent hybrid and spin–orbit levels of a strained layer in the DFT code, 2 runs (20 atoms): 175 to 180 s each on 16 vCPUs (AMD EPYC).", "r²SCAN relaxation of the superlattice (120 atoms): 1,174 s on 16 vCPUs (Intel Xeon)."]}